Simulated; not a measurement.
{"series": "dissociative adsorption, as the face changes (reaction: GeH₄(g) → GeH₃* + H*; crystal: Ge; cover of the other sites: none)", "what_changes": "the face", "about": "These values are gathered from the members' own records, and the series may have further members that aren't given here. A pair of members is compared in the methods that have both. The methods disagree on it if two put it in opposite orders, each by more than any stated margin, and it's otherwise too close to tell if one is within that margin. Signs are counted likewise. A percentage is null where the mean size is within the margin. Agreement between methods doesn't show that they're right.", "quantities": [{"quantity": "the barrier from the lowest earlier minimum on the surface to the saddle, in eV", "methods_and_checks": ["Plane-wave PAW DFT on slabs in the DFT code, with no zero-point terms. A learned potential proposed the structures, r²SCAN+rVV10 converged them, and any other method is a single point on those. This sort of step missed our check against measurements. Against 3 measured activation energies of hydrides' and HCl's sticking on Si(001) and Ge(001), with zero-point terms added and the lowest of our mechanisms for each, r²SCAN+rVV10 was off by 0.33 eV on average (98% of their mean size), and too low in each. On the same structures the error was 0.26 eV (77%) in HSE06-D3(BJ), 0.21 eV (62%) in rev-vdW-DF2, 0.19 eV (57%) in RPBE. An apparent activation energy of sticking is only a rough measure of the saddle's energy from the gas. RPBE has no dispersion term, so can put a state that dispersion binds, as it does a large adsorbed molecule, far too high. The methods' agreement is therefore also counted without it."], "members": [{"member": "(001)-2×1, at the two atoms of one dimer (bare Ge and bare Ge)", "r²SCAN+rVV10": 0.62, "HSE06-D3(BJ)": 0.72, "rev-vdW-DF2": 0.67, "RPBE": 0.56}, {"member": "(111)-2×2 with adatoms, at an adatom and the nearest rest atom (bare Ge and bare Ge)", "r²SCAN+rVV10": 0.81, "HSE06-D3(BJ)": 0.84, "rev-vdW-DF2": 0.9, "RPBE": 1.0}], "agreement": {"margin": 0.03, "all methods but RPBE": {"on_each_member's_sign": {"agree": 2, "disagree": 0}, "on_each_pair's_order": {"agree": 1, "disagree": 0}}, "all methods": {"on_each_member's_sign": {"agree": 2, "disagree": 0}, "on_each_pair's_order": {"agree": 1, "disagree": 0}}, "HSE06-D3(BJ) against r²SCAN+rVV10": {"on_each_member's_sign": {"agree": 2, "disagree": 0}, "on_each_pair's_order": {"agree": 1, "disagree": 0}, "mean_difference": 0.065, "mean_absolute_difference_as_percent_of_the_mean_size": 9.1, "mean_absolute_difference_in_changes_between_members_as_percent_of_their_mean_size": 36.8}, "rev-vdW-DF2 against r²SCAN+rVV10": {"on_each_member's_sign": {"agree": 2, "disagree": 0}, "on_each_pair's_order": {"agree": 1, "disagree": 0}, "mean_difference": 0.07, "mean_absolute_difference_as_percent_of_the_mean_size": 9.8, "mean_absolute_difference_in_changes_between_members_as_percent_of_their_mean_size": 21.1}, "RPBE against r²SCAN+rVV10": {"on_each_member's_sign": {"agree": 2, "disagree": 0}, "on_each_pair's_order": {"agree": 1, "disagree": 0}, "mean_difference": 0.065, "mean_absolute_difference_as_percent_of_the_mean_size": 17.5, "mean_absolute_difference_in_changes_between_members_as_percent_of_their_mean_size": 131.6}}}, {"quantity": "the largest rise on the whole way from the reactants to the products, any desorption included, in eV", "methods_and_checks": ["Plane-wave PAW DFT on slabs in the DFT code, with no zero-point terms. A learned potential proposed the structures, r²SCAN+rVV10 converged them, and any other method is a single point on those. This sort of step missed our check against measurements. Against 3 measured activation energies of hydrides' and HCl's sticking on Si(001) and Ge(001), with zero-point terms added and the lowest of our mechanisms for each, r²SCAN+rVV10 was off by 0.33 eV on average (98% of their mean size), and too low in each. On the same structures the error was 0.26 eV (77%) in HSE06-D3(BJ), 0.21 eV (62%) in rev-vdW-DF2, 0.19 eV (57%) in RPBE. An apparent activation energy of sticking is only a rough measure of the saddle's energy from the gas. RPBE has no dispersion term, so can put a state that dispersion binds, as it does a large adsorbed molecule, far too high. The methods' agreement is therefore also counted without it."], "members": [{"member": "(001)-2×1, at the two atoms of one dimer (bare Ge and bare Ge)", "r²SCAN+rVV10": 0.62, "HSE06-D3(BJ)": 0.72, "rev-vdW-DF2": 0.67, "RPBE": 0.73}, {"member": "(111)-2×2 with adatoms, at an adatom and the nearest rest atom (bare Ge and bare Ge)", "r²SCAN+rVV10": 0.81, "HSE06-D3(BJ)": 0.84, "rev-vdW-DF2": 0.9, "RPBE": 1.14}], "agreement": {"margin": 0.03, "all methods but RPBE": {"on_each_member's_sign": {"agree": 2, "disagree": 0}, "on_each_pair's_order": {"agree": 1, "disagree": 0}}, "all methods": {"on_each_member's_sign": {"agree": 2, "disagree": 0}, "on_each_pair's_order": {"agree": 1, "disagree": 0}}, "HSE06-D3(BJ) against r²SCAN+rVV10": {"on_each_member's_sign": {"agree": 2, "disagree": 0}, "on_each_pair's_order": {"agree": 1, "disagree": 0}, "mean_difference": 0.065, "mean_absolute_difference_as_percent_of_the_mean_size": 9.1, "mean_absolute_difference_in_changes_between_members_as_percent_of_their_mean_size": 36.8}, "rev-vdW-DF2 against r²SCAN+rVV10": {"on_each_member's_sign": {"agree": 2, "disagree": 0}, "on_each_pair's_order": {"agree": 1, "disagree": 0}, "mean_difference": 0.07, "mean_absolute_difference_as_percent_of_the_mean_size": 9.8, "mean_absolute_difference_in_changes_between_members_as_percent_of_their_mean_size": 21.1}, "RPBE against r²SCAN+rVV10": {"on_each_member's_sign": {"agree": 2, "disagree": 0}, "on_each_pair's_order": {"agree": 1, "disagree": 0}, "mean_difference": 0.22, "mean_absolute_difference_as_percent_of_the_mean_size": 30.8, "mean_absolute_difference_in_changes_between_members_as_percent_of_their_mean_size": 115.8}}}, {"quantity": "the saddle's energy from the gas, in eV", "methods_and_checks": ["Plane-wave PAW DFT on slabs in the DFT code, with no zero-point terms. A learned potential proposed the structures, r²SCAN+rVV10 converged them, and any other method is a single point on those. This sort of step missed our check against measurements. Against 3 measured activation energies of hydrides' and HCl's sticking on Si(001) and Ge(001), with zero-point terms added and the lowest of our mechanisms for each, r²SCAN+rVV10 was off by 0.33 eV on average (98% of their mean size), and too low in each. On the same structures the error was 0.26 eV (77%) in HSE06-D3(BJ), 0.21 eV (62%) in rev-vdW-DF2, 0.19 eV (57%) in RPBE. An apparent activation energy of sticking is only a rough measure of the saddle's energy from the gas. RPBE has no dispersion term, so can put a state that dispersion binds, as it does a large adsorbed molecule, far too high. The methods' agreement is therefore also counted without it."], "members": [{"member": "(001)-2×1, at the two atoms of one dimer (bare Ge and bare Ge)", "r²SCAN+rVV10": 0.22, "HSE06-D3(BJ)": 0.22, "rev-vdW-DF2": 0.36, "RPBE": 0.73}, {"member": "(111)-2×2 with adatoms, at an adatom and the nearest rest atom (bare Ge and bare Ge)", "r²SCAN+rVV10": 0.54, "HSE06-D3(BJ)": 0.45, "rev-vdW-DF2": 0.65, "RPBE": 1.14}], "agreement": {"margin": 0.03, "all methods but RPBE": {"on_each_member's_sign": {"agree": 2, "disagree": 0}, "on_each_pair's_order": {"agree": 1, "disagree": 0}}, "all methods": {"on_each_member's_sign": {"agree": 2, "disagree": 0}, "on_each_pair's_order": {"agree": 1, "disagree": 0}}, "HSE06-D3(BJ) against r²SCAN+rVV10": {"on_each_member's_sign": {"agree": 2, "disagree": 0}, "on_each_pair's_order": {"agree": 1, "disagree": 0}, "mean_difference": -0.045, "mean_absolute_difference_as_percent_of_the_mean_size": 11.8, "mean_absolute_difference_in_changes_between_members_as_percent_of_their_mean_size": 28.1}, "rev-vdW-DF2 against r²SCAN+rVV10": {"on_each_member's_sign": {"agree": 2, "disagree": 0}, "on_each_pair's_order": {"agree": 1, "disagree": 0}, "mean_difference": 0.125, "mean_absolute_difference_as_percent_of_the_mean_size": 32.9, "mean_absolute_difference_in_changes_between_members_as_percent_of_their_mean_size": 9.4}, "RPBE against r²SCAN+rVV10": {"on_each_member's_sign": {"agree": 2, "disagree": 0}, "on_each_pair's_order": {"agree": 1, "disagree": 0}, "mean_difference": 0.555, "mean_absolute_difference_as_percent_of_the_mean_size": 146.1, "mean_absolute_difference_in_changes_between_members_as_percent_of_their_mean_size": 28.1}}}, {"quantity": "the adsorption energy, in eV", "methods_and_checks": ["Plane-wave PAW DFT on slabs in the DFT code, with no zero-point terms. A learned potential proposed the structures, r²SCAN+rVV10 converged them, and any other method is a single point on those. This sort of step missed our check against measurements. Against 3 measured activation energies of hydrides' and HCl's sticking on Si(001) and Ge(001), with zero-point terms added and the lowest of our mechanisms for each, r²SCAN+rVV10 was off by 0.33 eV on average (98% of their mean size), and too low in each. On the same structures the error was 0.26 eV (77%) in HSE06-D3(BJ), 0.21 eV (62%) in rev-vdW-DF2, 0.19 eV (57%) in RPBE. An apparent activation energy of sticking is only a rough measure of the saddle's energy from the gas. RPBE has no dispersion term, so can put a state that dispersion binds, as it does a large adsorbed molecule, far too high. The methods' agreement is therefore also counted without it."], "members": [{"member": "(001)-2×1, at the two atoms of one dimer (bare Ge and bare Ge)", "r²SCAN+rVV10": -0.4, "HSE06-D3(BJ)": -0.5, "rev-vdW-DF2": -0.31, "RPBE": 0.17}, {"member": "(111)-2×2 with adatoms, at an adatom and the nearest rest atom (bare Ge and bare Ge)", "r²SCAN+rVV10": -0.27, "HSE06-D3(BJ)": -0.39, "rev-vdW-DF2": -0.25, "RPBE": 0.14}], "agreement": {"margin": 0.03, "all methods but RPBE": {"on_each_member's_sign": {"agree": 2, "disagree": 0}, "on_each_pair's_order": {"agree": 1, "disagree": 0}}, "all methods": {"on_each_member's_sign": {"agree": 0, "disagree": 2}, "on_each_pair's_order": {"agree": 0, "disagree": 0, "too_close_to_tell": 1}}, "HSE06-D3(BJ) against r²SCAN+rVV10": {"on_each_member's_sign": {"agree": 2, "disagree": 0}, "on_each_pair's_order": {"agree": 1, "disagree": 0}, "mean_difference": -0.11, "mean_absolute_difference_as_percent_of_the_mean_size": 32.8, "mean_absolute_difference_in_changes_between_members_as_percent_of_their_mean_size": 15.4}, "rev-vdW-DF2 against r²SCAN+rVV10": {"on_each_member's_sign": {"agree": 2, "disagree": 0}, "on_each_pair's_order": {"agree": 1, "disagree": 0}, "mean_difference": 0.055, "mean_absolute_difference_as_percent_of_the_mean_size": 16.4, "mean_absolute_difference_in_changes_between_members_as_percent_of_their_mean_size": 53.8}, "RPBE against r²SCAN+rVV10": {"on_each_member's_sign": {"agree": 0, "disagree": 2}, "on_each_pair's_order": {"agree": 0, "disagree": 0, "too_close_to_tell": 1}, "mean_difference": 0.49, "mean_absolute_difference_as_percent_of_the_mean_size": 146.3, "mean_absolute_difference_in_changes_between_members_as_percent_of_their_mean_size": 123.1}}}, {"quantity": "the reaction energy, in eV", "methods_and_checks": ["Plane-wave PAW DFT on slabs in the DFT code, with no zero-point terms. A learned potential proposed the structures, r²SCAN+rVV10 converged them, and any other method is a single point on those. This sort of step missed our check against measurements. Against 3 measured activation energies of hydrides' and HCl's sticking on Si(001) and Ge(001), with zero-point terms added and the lowest of our mechanisms for each, r²SCAN+rVV10 was off by 0.33 eV on average (98% of their mean size), and too low in each. On the same structures the error was 0.26 eV (77%) in HSE06-D3(BJ), 0.21 eV (62%) in rev-vdW-DF2, 0.19 eV (57%) in RPBE. An apparent activation energy of sticking is only a rough measure of the saddle's energy from the gas. RPBE has no dispersion term, so can put a state that dispersion binds, as it does a large adsorbed molecule, far too high. The methods' agreement is therefore also counted without it."], "members": [{"member": "(001)-2×1, at the two atoms of one dimer (bare Ge and bare Ge)", "r²SCAN+rVV10": -1.64, "HSE06-D3(BJ)": -1.69, "rev-vdW-DF2": -1.27, "RPBE": -0.94}, {"member": "(111)-2×2 with adatoms, at an adatom and the nearest rest atom (bare Ge and bare Ge)", "r²SCAN+rVV10": -1.05, "HSE06-D3(BJ)": -1.24, "rev-vdW-DF2": -0.71, "RPBE": -0.36}], "agreement": {"margin": 0.03, "all methods but RPBE": {"on_each_member's_sign": {"agree": 2, "disagree": 0}, "on_each_pair's_order": {"agree": 1, "disagree": 0}}, "all methods": {"on_each_member's_sign": {"agree": 2, "disagree": 0}, "on_each_pair's_order": {"agree": 1, "disagree": 0}}, "HSE06-D3(BJ) against r²SCAN+rVV10": {"on_each_member's_sign": {"agree": 2, "disagree": 0}, "on_each_pair's_order": {"agree": 1, "disagree": 0}, "mean_difference": -0.12, "mean_absolute_difference_as_percent_of_the_mean_size": 8.9, "mean_absolute_difference_in_changes_between_members_as_percent_of_their_mean_size": 23.7}, "rev-vdW-DF2 against r²SCAN+rVV10": {"on_each_member's_sign": {"agree": 2, "disagree": 0}, "on_each_pair's_order": {"agree": 1, "disagree": 0}, "mean_difference": 0.355, "mean_absolute_difference_as_percent_of_the_mean_size": 26.4, "mean_absolute_difference_in_changes_between_members_as_percent_of_their_mean_size": 5.1}, "RPBE against r²SCAN+rVV10": {"on_each_member's_sign": {"agree": 2, "disagree": 0}, "on_each_pair's_order": {"agree": 1, "disagree": 0}, "mean_difference": 0.695, "mean_absolute_difference_as_percent_of_the_mean_size": 51.7, "mean_absolute_difference_in_changes_between_members_as_percent_of_their_mean_size": 1.7}}}]}